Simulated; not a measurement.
{"formula": "AuGa2", "space_group": "Fm-3m", "property": "relaxed structure and ground state", "method": {"name": "PBE0", "program": "dft", "in_general": "The crystal is relaxed with density functional theory in a plane-wave PAW code, using PBE0, a hybrid functional with a quarter of exact exchange, with spin. DFT starts from a learned potential's guess (PET-MAD or PET-OMat) where that lies near the starting structure, and from the starting structure too where the guess goes far. A few collinear magnetic orders are tried wherever a moment survives, and the relaxation keeps the starting symmetry unless such an order lowers it. All this is at 0 K, for perfectly ordered crystals, without zero-point energy, spin–orbit coupling, a Hubbard U or long-range dispersion forces. Here r²SCAN relaxes each crystal first and searches its magnetic orders. PBE0 then relaxes it again on a coarser k-mesh, and its energy is corrected to the usual mesh by the change that r²SCAN shows between the two. In HSE06, where we tested it, that leaves an error of about 2 meV per atom in an insulator, and up to 20 in a metal. Where both functionals give a crystal no moments and a gap of over 0.15 eV, and r²SCAN shows that the coarser mesh displaces its structure, that is corrected in the same way."}, "notes": ["PBE0 began from r²SCAN's result, and ran on a coarser k-mesh. Its energy is corrected to the usual mesh by the change that r²SCAN shows between the two, which in a metal leaves it uncertain by 5 to 20 meV per atom."], "values": {"volume_Å3_per_atom": 19.06, "density_g_per_cm3": 9.77, "formation_energy_eV_per_atom": -0.219, "band_gap_eV": 0.0, "magnetic_order": "none"}, "structure": {"cell": {"a": 6.115}, "sites": [["Au", "4a", 0, 0, 0], ["Ga", "8c", 0.25, 0.25, 0.25]], "relaxed_in": "PBE0", "starting_structure": "a measured one from the Crystallography Open Database", "before_relaxation": {"space_group": "Fm-3m", "cell": {"a": 6.063}, "sites": [["Au", "4a", 0, 0, 0], ["Ga", "8c", 0.25, 0.25, 0.25]]}}, "measured": ["Measured at an unlisted temperature: a = 6.063 Å (Wyckoff, Crystal Structures, volume 1, 1963; COD 9009000). The relaxed volume is 2.6% larger."], "notes_on_the_results": {"notes": ["Relaxed AuGa₂: space group Fm-3m, 3 atoms in the primitive cell, 19.06 Å³ per atom, 9.77 g/cm³", "Neighbours: Au has 8 Ga at 2.65 Å [cube]. Ga has 4 Au at 2.65 Å and 6 Ga at 3.06 Å.", "Formation energy: −0.219 eV per atom, from fcc Au (space group Fm-3m) and α-Ga (space group Cmce).", "Magnetism: no moments. No lower state with moments came from a search in r²SCAN.", "r²SCAN had relaxed the crystal to 18.91 Å³ per atom.", "Band gap (PBE0): none, so it is a metal."]}, "run_times": {"this_calculation": ["r²SCAN single point, 6 runs (3 atoms): from 2 s (7×7×7 k-mesh) to 6 s (6×6×6 k-mesh, spin-polarised) on 4 vCPUs, summing to 23 s.", "r²SCAN relaxation, 2 runs (3 atoms, 5 steps): 3 s (9×9×9 k-mesh) and 14 s (16×16×16 k-mesh) on 4 vCPUs.", "PBE0 relaxation (3 atoms, 7×7×7 k-mesh, 4 steps): 50 s on 16 vCPUs (Intel Xeon).", "Together these used 16 vCPU-minutes."]}}